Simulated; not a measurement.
{"formula": "RhAu2Zn", "space_group": "P4/mmm", "property": "orbital make-up of the electronic states", "method": {"name": "r²SCAN, with Löwdin's projections of the states", "program": "our DFT code", "known_error": "In our tests on 61 crystals, our DFT code and VASP agreed within 0.05 eV on a centre and 1 point on a share nine times in ten, but another choice of orbitals often changes a share by 10 to 60% of itself, and typically moves a centre by 0.1 eV, or by 0.3 for an early metal's d and 0.7 for a metal's p."}, "notes": ["Our DFT code projects the states on free atoms' orbitals, made orthogonal by Löwdin's method, and our own script averages over energy, so counts and shares are approximate.", "A shell's centre is the mean energy of the middle 80% of its filled states, over all its element's atoms, and its marks are the means around their 10% and 90% points. Its count includes its share of the bonds, so a formally empty shell has one too.", "In our tests against measurement (in arXiv:1505.05245 and arXiv:2007.11150), r²SCAN put the d states of Zn and Cd 1.6 to 3.2 eV too high.", "Energies are from the Fermi level, and states are counted down to −12 eV, or −17 for Zn 3d. A shell may have gaps between its marks, so its centre is a mean and needn't be a level. Weight in a distant band can pull a mark far out, and the centre too.", "Densities of states are of both spins, and are converged to about 5%, except beside narrow peaks and in dips. Those at the Fermi level are averaged over about 0.1 eV, so beside a steep edge they take in its tail.", "The rest of the states lies in shells that aren't named, such as most elements' outer s, or in no orbital, as between the atoms. Most metals' empty p shells aren't projected on, so their neighbours' counts and shares take in part of that weight.", "These states are calculated without spin–orbit coupling, which would split Au 5d."], "values": {"filled_shells": {"Rh 4d": {"electrons_per_atom": 8.6, "centre_eV": -1.65, "lower_mark_eV": -4.9, "upper_mark_eV": -0.5}, "Au 5d": {"electrons_per_atom": 9.7, "centre_eV": -4.49, "lower_mark_eV": -6.4, "upper_mark_eV": -2.1}, "Zn 3d": {"electrons_per_atom": 10.0, "centre_eV": -7.13, "lower_mark_eV": -7.4, "upper_mark_eV": -6.1}}, "states_at_the_fermi_level_per_eV_per_atom": 0.51, "mean_states_per_eV_per_atom_in_ranges_from_the_fermi_level": {"−1.5 to 0 eV": 1.31, "−0.3 to 0 eV": 0.59, "0 to 0.3 eV": 0.45, "0 to 1.5 eV": 0.24}, "shares_at_the_fermi_level_percent": {"Rh 4d": 59, "Au 5d": 16, "the rest": 25}, "states_at_the_fermi_level_per_eV_per_atom_of_its_element": {"Rh 4d": 1.19, "Au 5d": 0.16, "Zn 3d": 0.008}}, "structure": {"cell": {"a": 3.914, "c": 4.058}, "sites": [["Rh", "1a", 0, 0, 0], ["Au", "2e", 0, 0.5, 0.5], ["Zn", "1c", 0.5, 0.5, 0]], "relaxed_in": "r²SCAN", "starting_structure": "a calculated one from the Alexandria database"}, "ground_state": {"method": "r²SCAN", "program": "our DFT code", "energy_above_hull_meV_per_atom": 74, "magnetic_order": "none"}, "notes_on_the_results": {"notes": ["Within 1.5 eV of the Fermi level the density of states, per eV and atom and averaged over about 0.1 eV, is highest (2.18) at −1.20 eV. It stays above half of that from −1.63 to −0.63 eV, which reaches beyond those 1.5 eV. Within 1.5 eV of the Fermi level it is lowest (0.15) at +1.25 eV."]}, "run_times": {"this_property": ["Our DFT code, r²SCAN single point with density of states (4 atoms, 9×9×9 k-mesh, 4,624-point k-mesh for the density of states): 13 s on 4 vCPUs (AMD EPYC)."]}}